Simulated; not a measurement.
{"title": "The resistivity that dilute B adds to TiSi2 (C49)", "method": "Plane-wave PAW DFT in our DFT code, at 570 eV with a Fermi–Dirac smearing of 0.1 eV. In a small cell of 72 sites, r²SCAN relaxed each defect from one or more shaken starts with no symmetry, and the lowest end was searched for lower electronic and magnetic states in each functional but LAK, which is run without spin, and only where r²SCAN finds no moment. A moment that gains under 0.01 eV is dropped. That form, and up to two within 0.2 eV of it, were then relaxed with their symmetry held in a large cell of 216 sites at the crystal's own lattice, which chose between them. The resistivity is that of a lone defect in the infinite metal, to all orders in the large cell's self-consistent potential (on 3×3×3 k-points), and is averaged over its equivalent sites and orientations. One at.% is one defect for each 100 of the crystal's atoms. At the Ti site, a separate search in that small cell began with the guest in holes beside the empty site, or in the place of an unlike neighbour that had moved onto it. A few of its lowest new ends were further starts, and were ranked in the large cell too. One is taken if it's lower by about 0.02 eV or more. PBEsol, RPBE and LAK take the same structure, scaled to their own volume of the crystal. It's the cold, dilute limit, with no phonons, clusters or Kondo effect, and with no spin–orbit coupling unless that is named.", "our tests": "In our r²SCAN tests on about ten symmetric defects in six good metals, a denser mesh or a smearing of 0.04 eV changed the resistivity by at most 2%, and a cell of half the size by at most 4% (or 5% for one very weak scatterer). On 28 impurities' places, about twice as many fresh starts of the same kinds found nothing lower by more than about 0.01 eV, but other kinds of start often did. The functionals' spread is no bound on the error. Every guest between the sites also had a separate search, which began with it in a host atom's place. That found a lower form for about one in twelve, all in compounds, and their records give that form or tell of it. About half of all the guests between the sites also had a wider search in VASP, which led to a form lower than ours for about 4% of them, so some of the rest probably have one too. Where H, B, C, N, O, F, P, S, Cl or Ar stands for a host atom, it was also searched from farther off that site. That found a lower form or pair at about one site in five, as their records say. Other guests had that search only in a few roomy hosts. About 600 of the searched sites also had a wider search in VASP, which led to a still lower form or pair at about 4% of them, so some of the rest probably have one too.", "lab check": "This method passed its lab check on elemental metals. The main method differed from the measured residual resistivities of 67 solutes and vacancies, in 12 elemental metals, by 30% on average, where our limit for passing is 35%. The 6 vacancies were off by a factor of 1.6 on average (5 too high), and the 12 solutes in cobalt by a factor of 1.6 on average (11 too low). The worst was a magnetic solute, too low by a factor of 4.9 in r²SCAN, but within a quarter in three other functionals. The main method differed from 6 less certain values, among them Ru's only two, by a factor of 2.3 on average. We found no measurement for Rh, Ir or a compound.", "host": {"formula": "TiSi2", "structure": "C49", "space group": "Cmcm (63)", "a, b and c in r²SCAN, Å": [3.528, 13.514, 3.565]}, "defects": [{"defect": "B between the sites", "the added resistivity in the dilute limit, in µΩ·cm per at.%, as a mean over directions": {"r²SCAN": 12.1, "PBEsol": 11.5, "RPBE": 11.7, "LAK": 12.7}, "the methods' range, as % of their mean": 10, "that resistivity along each axis, in r²SCAN": {"a": 6.72, "b": 20.7, "c": 8.79}, "that resistivity from the small cell, in r²SCAN": {"relaxed": 12.5}, "the relaxed defect, in r²SCAN": {"nearest atoms' distances from it, Å (and those of their sites in the perfect crystal)": ["2 Si at 1.93 (1.85)", "1 Si at 2.02 (2.03)", "2 Ti at 2.03 (1.78)"], "largest move of a host atom, Å": 0.25, "swelling of the crystal at a fixed number of sites, Å³, from the stress": 12.8, "Bader charge, e": -2.35, "host atoms' median Bader charges, e": {"Ti": 1.25}}, "search": {"starts": 7, "of which ended in this form": 2, "next lowest ends, in r²SCAN": [{"eV higher, in the small cell": 0.44, "nearest atoms": {"Si": 4, "Ti": 2}, "shortest distance, Å": 1.95}, {"eV higher, in the small cell": 0.64, "nearest atoms": {"Si": 5}, "shortest distance, Å": 1.99}, {"eV higher, in the small cell": 1.26, "nearest atoms": {"Si": 3, "Ti": 3}, "shortest distance, Å": 1.95}]}}, {"defect": "B near the Ti site, with its atom gone and one or more others displaced", "the added resistivity in the dilute limit, in µΩ·cm per at.%, as a mean over directions": {"r²SCAN": 73.4, "PBEsol": 69.3, "RPBE": 75.8, "LAK": 73.7}, "the methods' range, as % of their mean": 9, "that resistivity along each axis, in r²SCAN": {"a": 54.1, "b": 121.0, "c": 45.0}, "that resistivity from the small cell, in r²SCAN": {"relaxed": 74.2}, "the relaxed defect, in r²SCAN": {"nearest atoms' distances from it, Å (and those of their sites in the perfect crystal)": ["1 Si at 2.01 (0.45)", "1 Si at 2.03 (2.07)", "1 Si at 2.15 (2.20)", "1 Ti at 2.41 (2.40)"], "largest move of a host atom, Å": 1.68, "distance from the site's middle, Å": 2.86, "its distance from the nearest site, which is Si's, Å": 0.45, "host atoms that moved over 1 Å": ["Si by 1.68 Å, to 0.94 Å from the nearest site, which is Ti's"], "swelling of the crystal at a fixed number of sites, Å³, from the stress": -3.3, "Bader charge, e": -1.96, "host atoms' median Bader charges, e": {"Ti": 1.25}}, "search": {"starts": 11, "of which ended in this form": 1, "next lowest ends, in r²SCAN": [{"eV higher, in the large cell": 0.32, "nearest atoms": {"Si": 4, "Ti": 1}, "shortest distance, Å": 2.0}, {"eV higher, in the large cell": 0.37, "nearest atoms": {"Si": 3, "Ti": 1}, "shortest distance, Å": 1.93}, {"eV higher, in the large cell": 0.41, "nearest atoms": {"Si": 5}, "shortest distance, Å": 1.94}]}, "doubts": ["Some of these results are doubtful; see the notes after them."], "notes_on_the_results": {"doubts": ["A host atom has moved 1.68 Å from its site, so the method is less reliable for it."]}}, {"defect": "B on the Si site 4c (number 1)", "the added resistivity in the dilute limit, in µΩ·cm per at.%, as a mean over directions": {"r²SCAN": 3.83, "PBEsol": 3.54, "RPBE": 3.55, "LAK": 3.91}, "the methods' range, as % of their mean": 10, "that resistivity along each axis, in r²SCAN": {"a": 2.95, "b": 6.24, "c": 2.3}, "that resistivity from the small cell, in r²SCAN": {"relaxed": 4.24, "with the host's atoms left on their sites": 4.54}, "the relaxed defect, in r²SCAN": {"nearest atoms' distances from it, Å (and those of their sites in the perfect crystal)": ["2 Si at 2.07 (2.19)", "2 Ti at 2.57 (2.57)"], "largest move of a host atom, Å": 0.13, "distance from the site's middle, Å": 0.31, "swelling of the crystal at a fixed number of sites, Å³, from the stress": -7.1, "Bader charge, e": -1.6, "host atoms' median Bader charges, e": {"Ti": 1.25}}, "search": {"starts": 6, "of which ended in this form": 6}}, {"defect": "B on the Si site 4c (number 2)", "the added resistivity in the dilute limit, in µΩ·cm per at.%, as a mean over directions": {"r²SCAN": 2.82, "PBEsol": 2.56, "RPBE": 2.66, "LAK": 2.91}, "the methods' range, as % of their mean": 13, "that resistivity along each axis, in r²SCAN": {"a": 1.49, "b": 5.46, "c": 1.52}, "that resistivity from the small cell, in r²SCAN": {"relaxed": 3.26, "with the host's atoms left on their sites": 4.3}, "the relaxed defect, in r²SCAN": {"nearest atoms' distances from it, Å (and those of their sites in the perfect crystal)": ["4 Si at 2.35 (2.51)", "2 Ti at 2.62 (2.64)", "2 Ti at 2.66 (2.68)"], "largest move of a host atom, Å": 0.15, "swelling of the crystal at a fixed number of sites, Å³, from the stress": -7.9, "Bader charge, e": -0.85, "host atoms' median Bader charges, e": {"Ti": 1.25}}, "search": {"starts": 6, "of which ended in this form": 6}, "doubts": ["Some of these results are doubtful; see the notes after them."], "notes_on_the_results": {"doubts": ["In r²SCAN, PBEsol, RPBE and LAK the program warns that the defect's disturbance fills the supercell."]}}], "where it sits": {"about": "Each place's energy over the lowest one's, in eV, with any host atom that it replaces returned to the crystal. Vibrations are left out, and this doesn't say how much dissolves. The energies depend on the host's chemical potentials, and are given at the two outer bounds, where one of its own point defects costs nothing. A compound that forms a second phase first can stop an eV or more short of either. A functional is left out if those defects lack it, or if in it they would form by themselves. A place that is lowest at both bounds is lowest at any composition, and otherwise these don't settle it.", "at the bound that is rich in Ti": {"between the sites": {"r²SCAN": 2.58, "PBEsol": 2.6, "RPBE": 2.32}, "near the Ti site, with its atom gone and one or more others displaced": {"r²SCAN": 4.25, "PBEsol": 4.09, "RPBE": 3.74}, "on the Si site 4c (number 1)": {"r²SCAN": 0.0, "PBEsol": 0.0, "RPBE": 0.0}, "on the Si site 4c (number 2)": {"r²SCAN": 0.85, "PBEsol": 0.68, "RPBE": 0.76}}, "at the bound that is rich in Si": {"between the sites": {"r²SCAN": 1.36, "PBEsol": 1.34, "RPBE": 1.23}, "near the Ti site, with its atom gone and one or more others displaced": {"r²SCAN": 0.6, "PBEsol": 0.31, "RPBE": 0.46}, "on the Si site 4c (number 1)": {"r²SCAN": 0.0, "PBEsol": 0.0, "RPBE": 0.0}, "on the Si site 4c (number 2)": {"r²SCAN": 0.85, "PBEsol": 0.68, "RPBE": 0.76}}, "halfway between those": {"between the sites": {"r²SCAN": 1.97, "PBEsol": 1.97, "RPBE": 1.78}, "near the Ti site, with its atom gone and one or more others displaced": {"r²SCAN": 2.43, "PBEsol": 2.2, "RPBE": 2.1}, "on the Si site 4c (number 1)": {"r²SCAN": 0.0, "PBEsol": 0.0, "RPBE": 0.0}, "on the Si site 4c (number 2)": {"r²SCAN": 0.85, "PBEsol": 0.68, "RPBE": 0.76}}}, "series": ["The resistivity of B between the sites in conductors for wiring", "The resistivity of foreign atoms between the sites of TiSi2 (C49)", "The resistivity of B in place of an atom in conductors for wiring", "The resistivity of foreign atoms on the Ti site of TiSi2 (C49)", "The resistivity of foreign atoms on the Si site 4c (number 1) of TiSi2 (C49)", "The resistivity of foreign atoms on the Si site 4c (number 2) of TiSi2 (C49)"], "structures, in r²SCAN": {"crystal": {"primitive vectors, Å": [[3.5275, 0.0, 0.0], [0.0, 0.0, 3.5654], [1.7638, -6.7569, 0.0]], "atoms, Å": ["Ti 1.7638 -5.3624 2.6741", "Ti 3.5275 -1.3945 0.8914", "Si 1.7638 -0.7882 2.6741", "Si 3.5275 -5.9687 0.8914", "Si 3.5275 -3.374 2.6741", "Si 1.7638 -3.3829 0.8914"], "supercell, in primitive vectors": [[-3, -3, 0], [3, -3, 0], [2, 0, 2]]}, "B between the sites": {"place in the crystal, Å": [1.764, -5.415, 0.891], "nearest atoms, from there": ["B 0 0 0", "Si 1.842 -0.584 0", "Si -1.842 -0.584 0", "Si 0 2.02 0", "Ti 0 0.058 -2.033", "Ti 0 0.058 2.033", "Ti 0 -2.703 0", "Si -1.777 2.054 -1.835", "Si 1.777 2.054 -1.835", "Si 1.777 2.054 1.835", "Si -1.777 2.054 1.835", "Si 1.781 -2.16 -1.826", "Si -1.781 -2.16 -1.826", "Si -1.781 -2.16 1.826", "Si 1.781 -2.16 1.826", "Ti 3.534 0.056 1.809", "Ti -3.534 0.056 -1.809", "Ti 3.534 0.056 -1.809", "Ti -3.534 0.056 1.809", "Si 3.512 2.021 0", "Si -3.512 2.021 0", "Si -1.823 -0.591 -3.624", "Si 1.823 -0.591 3.624", "Si 1.823 -0.591 -3.624", "Si -1.823 -0.591 3.624", "Si 0 2.088 3.617", "Si 0 2.088 -3.617"]}, "B near the Ti site, with its atom gone and one or more others displaced": {"place of the site that lost its atom, Å": [1.764, -5.362, 2.674], "nearest atoms, from there": ["Si 0.578 -0.031 -0.737", "Si 1.59 -0.525 1.656", "Si -1.658 -0.535 1.713", "Si -1.69 -0.555 -1.687", "Si -0.01 1.905 1.757", "Si -1.75 1.94 0.006", "Si 1.791 2.024 -0.019", "Si 0.013 2.06 -1.829", "Si -1.757 -2.185 0.029", "Si 1.768 -2.18 -0.056", "B 1.916 -1.019 -1.859", "Ti 0.001 -2.809 1.786", "Ti 0.004 -2.809 -1.789", "Ti 3.481 -0.011 -0.068", "Ti 0.06 -0.003 -3.512", "Ti -3.525 0.001 0.009", "Ti 0.001 0.006 3.574", "Si 3.529 1.963 1.776", "Si -3.527 1.981 1.779", "Si -3.533 1.979 -1.778", "Si 3.531 1.982 -1.796", "Si -1.767 1.981 -3.57", "Si 1.761 1.991 3.568", "Si -1.76 1.994 3.567", "Si 1.786 1.993 -3.571", "Si 1.768 -2.119 3.519", "Si -1.758 -2.135 -3.529", "Si 1.776 -2.142 -3.543", "Ti 3.541 -2.799 -1.788", "Ti 3.509 -0.023 -3.528"]}, "B on the Si site 4c (number 1)": {"place in the crystal, Å": [1.764, -0.788, 2.674], "nearest atoms, from there": ["B 0 0.312 0", "Si 0 1.474 -1.709", "Si 0 1.474 1.709", "Ti 1.723 -0.59 1.724", "Ti 1.723 -0.59 -1.724", "Ti -1.723 -0.59 -1.724", "Ti -1.723 -0.59 1.724", "Ti -1.766 2.18 0", "Ti 1.766 2.18 0", "Si 1.748 -2.581 0", "Si -1.748 -2.581 0", "Si 0 -2.591 1.766", "Si 0 -2.591 -1.766", "Si 3.524 -0.002 0", "Si -3.524 -0.002 0", "Si 0 -0.013 3.55", "Si 0 -0.013 -3.55", "Si 0 4.165 0", "Si 3.524 1.578 -1.778", "Si 3.524 1.578 1.778", "Si -3.524 1.578 1.778", "Si -3.524 1.578 -1.778", "Ti -1.753 2.175 3.544", "Ti 1.753 2.175 -3.544", "Ti 1.753 2.175 3.544", "Ti -1.753 2.175 -3.544", "Ti 0 -4.596 0"]}, "B on the Si site 4c (number 2)": {"place in the crystal, Å": [3.528, -3.374, 2.674], "nearest atoms, from there": ["B 0 -0.021 0", "Si 1.655 -0.009 -1.673", "Si 1.655 -0.009 1.673", "Si -1.655 -0.009 1.673", "Si -1.655 -0.009 -1.673", "Ti 1.732 -1.985 0", "Ti -1.732 -1.985 0", "Ti 0 1.976 1.753", "Ti 0 1.976 -1.753", "Si 1.762 2.576 0", "Si -1.762 2.576 0", "Si 0 -2.587 1.783", "Si 0 -2.587 -1.783", "Si 3.515 -0.01 0", "Si -3.515 -0.01 0", "Si 0 0.009 3.552", "Si 0 0.009 -3.552", "Si 0 -4.163 0", "Ti 3.516 1.975 -1.776", "Ti 3.516 1.975 1.776", "Ti -3.516 1.975 -1.776", "Ti -3.516 1.975 1.776", "Ti 1.756 -1.984 3.556", "Ti -1.756 -1.984 3.556", "Ti -1.756 -1.984 -3.556", "Ti 1.756 -1.984 -3.556"]}}, "run_times": ["r²SCAN relaxation of the perfect crystal in our DFT code (6 atoms): 19 s on 8 vCPUs (AMD EPYC).", "r²SCAN relaxations from several starts, without symmetry, in our DFT code, 5 runs (72 to 73 atoms): 504 to 3,957 s each on 16 vCPUs (AMD EPYC 9755, Intel Xeon, Intel Xeon 6975P-C).", "r²SCAN search for lower electronic states in our DFT code, 4 runs (72 to 73 atoms): 456 to 955 s each on 16 vCPUs (AMD EPYC, Intel Xeon, Intel Xeon 6975P-C).", "PBEsol stresses of the perfect crystal, for its volume, in our DFT code (6 atoms): 44 s on 8 vCPUs (AMD EPYC).", "PBEsol search for lower electronic states in our DFT code, 4 runs (72 to 73 atoms): 190 to 351 s each on 16 vCPUs (AMD EPYC, Intel Xeon, Intel Xeon 6975P-C, Intel Xeon Platinum 8488C).", "RPBE stresses of the perfect crystal, for its volume, in our DFT code (6 atoms): 44 s on 8 vCPUs (AMD EPYC).", "RPBE search for lower electronic states in our DFT code, 4 runs (72 to 73 atoms): 225 to 335 s each on 16 vCPUs (AMD EPYC, Intel Xeon, Intel Xeon 6975P-C, Intel Xeon Platinum 8488C).", "r²SCAN relaxation in our DFT code, 5 runs (216 to 217 atoms): 310 to 826 s each on 16 vCPUs (AMD EPYC, AMD EPYC 9755, Intel Xeon, Intel Xeon 6975P-C).", "r²SCAN residual resistivity in our DFT code, 10 runs (72 to 217 atoms): 218 to 3,172 s each on 16 vCPUs (AMD EPYC, Intel Xeon, Intel Xeon 6975P-C).", "PBEsol residual resistivity in our DFT code, 4 runs (216 to 217 atoms): 236 to 2,222 s each on 16 vCPUs (AMD EPYC, Intel Xeon 6975P-C).", "RPBE residual resistivity in our DFT code, 4 runs (216 to 217 atoms): 419 to 845 s each on 16 vCPUs (AMD EPYC, Intel Xeon, Intel Xeon 6975P-C).", "LAK stresses of the perfect crystal, for its volume, in our DFT code (6 atoms): 48 s on 8 vCPUs (AMD EPYC).", "LAK residual resistivity in our DFT code, 3 runs (216 to 217 atoms): 477 to 894 s each on 16 vCPUs (Intel Xeon).", "r²SCAN single point on the perfect supercell in our DFT code, 2 runs (72 to 216 atoms): 15 to 43 s each on 16 vCPUs (AMD EPYC).", "PBEsol single point on the perfect supercell in our DFT code (216 atoms): 36 s on 16 vCPUs (AMD EPYC).", "RPBE single point on the perfect supercell in our DFT code (216 atoms): 34 s on 16 vCPUs (AMD EPYC).", "r²SCAN stresses of the perfect crystal, for its volume, in our DFT code (6 atoms): 57 s on 8 vCPUs (AMD EPYC).", "r²SCAN relaxation in our DFT code, in which at least one calculation stopped for want of memory, 2 runs: 443 to 612 s each on 16 vCPUs (AMD EPYC 9755, Intel Xeon).", "r²SCAN relaxation in our DFT code, 2 runs (216 atoms): 28 to 29 s each on one H100.", "LAK residual resistivity in our DFT code, in which at least one calculation stopped for want of memory: 273 s on 16 vCPUs (AMD EPYC).", "LAK residual resistivity in our DFT code (216 atoms): 41 s on one H100."]}